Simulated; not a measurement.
{"film": "amorphous Zr₂Al₂O₇", "gas": "HBr", "bond": "Zr–O", "reaction": "Zr–O + HBr → Zr–Br + H–O", "method": "Plane-wave PAW DFT in VASP 6.6.1, at Γ, in fixed periodic cells with one molecule and no spin. The learned potential PET-MAD, with D3(BJ), proposed paths from each bond's roomiest sides, chose the bonds that DFT repeats, and chose the optimiser's steps. r²SCAN+rVV10 converged every minimum and saddle on its own forces at 400 eV, and relaxed down both sides of each saddle. Vibrations, and the energies that an outcome or a doubt quotes, are also at those settings. The other energies are single points at those structures, at 600 eV and with harder PAW datasets for most non-metals, in r²SCAN+rVV10, r²SCAN, rev-vdW-DF2 and PBE0-D3(BJ), of which the last three may prefer other structures. The top and the products were also tried as a triplet and with opposed spins, in r²SCAN+rVV10.", "cells": "The film is modelled by 6 periodic cells, with no surface, which were chosen from 8 for a low energy and a wide gap. First the learned potential PET-MAD-S 1.6 quenched them from the melt at a median of about 60 K/ps, with springs to keep hot anions from pairing. r²SCAN, in an earlier build of our DFT code, then aged each by keeping whichever of over 100 local disturbances lowered it, and r²SCAN+rVV10 relaxed it to zero stress. This record uses 3 of them, with their atoms relaxed again in VASP.", "atoms_in_a_cell": {"Al": 20, "O": 70, "Zr": 20}, "check_against_measurements": "These reactions missed our check against the literature, which is thin, and covers only H₂O and H₂ at Si–O, Ge–O, Si–Si and Si–N. With zero-point energies, r²SCAN+rVV10's lowest energies of reaction were 0.5 to 1.6 eV under four measured enthalpies, in silica, a sodium silicate and amorphous silicon, with one sign right. That mean error of 1.1 eV, or 530% of their size, misses both our first mark of 35% and the looser 0.3 eV that replaced it. Looking afterwards, we found each measured value between our lowest and typical ones, so these quickly made cells' most strained bonds are probably weaker than those that such measurements see. Only two of three measured orders were right, as H₂ came out harder to free from silicon than from its nitride. Two barriers met their mark of 25% on average, which says little: H₂'s release from silicon was 36% too high, and SiO₂'s typical barrier for H₂O matched a value that a model only extrapolates from the growth of cracks.", "known_errors": "In 14 such reactions of small molecules, all four functionals put the top too low against CCSD(T), by 0.16 to 0.23 eV on average (12 to 18%). So their agreement doesn't bound the error, and a rate may be 10³ to 10⁴ times too high at 25 °C, though tunnelling would raise the true one. Their energies of reaction were 0.03 to 0.05 eV off (4 to 8%). At 26 bonds in films, none of them a sulphide or selenide, our second DFT code agreed in r²SCAN+rVV10 to about 0.01 eV (1 to 2%). So did a 2×2×2 mesh, but for In₂O₃ and silicon's Si–Si, where it was 0.05 to 0.08 eV higher (3 to 13%). The search can miss the molecule's lowest pose near a bond, which leaves a barrier too low. The rest is by the learned potential. In a cell twice as wide, tops moved by 0.05 eV on average (3%) and products by 0.08 eV (13%), mostly down. The choice of random bonds leaves a typical value unsure by about 0.2 eV (11% of a top, and 27% of an energy of reaction), and a lowest value depends on these cells' few most strained bonds. The search is less sure in a film with a metal. In three of six such cases, twice the effort found a top or products 0.3 to 0.4 eV lower (about half the lowest values' mean size). It moved medians by up to 0.4 eV (45% of their mean size) for H₂O, and by up to 1.9 eV (160%) for HBr in Al₂O₃, so a large molecule's typical values in a dense film mean little.", "definitions": "The molecule H–Y splits across one of the film's bonds M–X, to give M–Y and X–H. Here M is Zr, X is O, and Y is the molecule's Br. At a metal, Y usually ends among several cations, of which M is only one and needn't be the nearest, so a film's different bonds can give much the same products. Energies over the free gas include the strain of making room in a cell of fixed volume, which a surface would spare, and which can outweigh the bonds' own energies in a dense film or for a large molecule. The molecule reacts alone, inside the film. A second molecule, a surface, a charge or a radical can lower the barrier greatly. Other reactions, as where H goes to an atom that isn't bonded to M, weren't searched, and may be easier or end lower. These products too may lie lower once they have moved further apart. The top is the path's highest saddle, and the barrier counts from the lowest minimum found before it, which is usually the intact molecule near the bond or bound to M. Its way through the film to that minimum isn't included, and may be the slower step. The potential also proposed other forms of the molecule and of the products near the path's two ends, and the ways between those and the path weren't followed. The energy of reaction is that of the products' lowest form found. Where the film relaxed lower once the gas was taken away, energies count from that. Rates are for one bond, by harmonic transition-state theory, with no tunnelling or back reaction. Only the molecule, M, X and X's own H vibrate, none more softly than 60 cm⁻¹. A prefactor goes with the barrier as given, and so holds the zero-point term. The rate at 1 bar is the rate once there times the chance that a molecule is there, in equilibrium with an ideal gas, and free energies have each gas at 1 bar. The film needn't last at these temperatures.", "search": "The cells have 402 such bonds. The potential searched 24 at random, and 24 more whose tops or products were their cell's lowest in a quicker look at the rest. At the random ones it found the molecule falling apart once it was put there at 15, the molecule splitting at another bond first at 7, a saddle at 1 and products that didn't last at 1. Those counts aren't DFT's.", "summary_eV": {"the lowest top over the free gas": {"note": "Of the 6 bonds studied, the molecule falls apart with no barrier once it's put there at 3 and splits at another bond first at 2. The lowest start with no barrier lies about 1.5 eV over the free gas, in r²SCAN+rVV10. By the potential, the molecule splits at another bond first at 7 of 24 random bonds, so it may have easier ways to react."}, "the barrier at the bond with the lowest top": {"note": "Of the 6 bonds studied, the molecule falls apart with no barrier once it's put there at 3 and splits at another bond first at 2. By the potential, the molecule splits at another bond first at 7 of 24 random bonds, so it may have easier ways to react."}, "the lowest energy of reaction": {"r²SCAN+rVV10": -0.21, "r²SCAN": 0.22, "rev-vdW-DF2": 0.25, "PBE0-D3(BJ)": -0.66, "note": "M and X stay bonded."}, "a typical top over the free gas": {"note": "Of the 3 typical bonds studied, the molecule falls apart with no barrier once it's put there at 1 and splits at another bond first at 1."}, "a typical barrier": {"note": "None is given at a metal, where it would mostly measure dragging a bound molecule from another cation to a crowded bond."}, "a typical energy of reaction": {"r²SCAN+rVV10": 2.89, "r²SCAN": 3.33, "rev-vdW-DF2": 3.02, "PBE0-D3(BJ)": 2.45, "note": "It's over 3 bonds. M and X stay bonded at 3 of them."}}, "methods_agree_on": {"the sign of the lowest energy of reaction": false, "the sign of a typical energy of reaction": true, "the order of their energies of reaction": true}, "bonds": [{"cell": 1, "atoms_M_and_X": [108, 76], "chosen_for": "being typical", "outcome": "Once put beside the bond, the molecule falls apart with no barrier. It was let go from a structure that the potential had relaxed with the molecule held together, which is no minimum, and which r²SCAN+rVV10 at 400 eV puts about 5.4 eV over the free gas. The products' lowest form is 0.67 eV under the path's own end. M and X stay bonded in the products.", "over_the_free_gas_and_the_bare_film_eV": {"products": {"r²SCAN+rVV10": 2.88, "r²SCAN": 3.33, "rev-vdW-DF2": 3.03, "PBE0-D3(BJ)": 2.47}}, "r²SCAN+rVV10": {"zero-point_energies_to_add_eV": {"products": 0.12}, "bare_film": {"M's_neighbours_Å": "O 2.09, O 2.11, O 2.11, O 2.13, O 2.17, O 2.21, O 2.24", "X's_neighbours_Å": "Al 1.72, Zr 2.11, Zr 2.13", "angles_at_X_from_M_degrees": [107, 115], "distances_Å": {"M–X": 2.11}, "Bader_charges": {"M": 2.68, "X": -1.46}, "gap_at_Γ_eV": {"r²SCAN+rVV10": 4.29, "PBE0-D3(BJ)": 6.2}}, "products": {"distances_Å": {"M–X": 2.4, "M–Y": 2.57, "Y–H": 3.74, "X–H": 1.12}, "Bader_charges": {"M": 2.6, "X": -1.5, "Y": -0.65, "H": 0.64}, "Y's_neighbours_Å": "Al 2.46, Zr 2.57, Zr 2.82, Zr 3.05, Zr 3.34", "other_bonds_changed": {"made": {"Al–Br(Y)": 1, "O–Zr": 1, "Zr–Br(Y)": 2}, "parted": {"Al–O": 1}}, "gap_at_Γ_eV": {"r²SCAN+rVV10": 3.83, "PBE0-D3(BJ)": 5.62}}, "atoms_about_M_in_the_products_Å": "Zr(M) 0.00 0.00 0.00; O -1.29 -1.53 0.39; O -0.80 0.23 1.97; O 1.56 -0.79 1.31; O -1.47 0.08 -1.62; O -0.87 2.06 -0.23; O 0.86 -1.63 -1.31; O(X) 1.35 1.84 0.76; Br(Y) 1.16 1.18 -1.97; H(H) 0.73 2.24 1.59; Al -1.16 2.00 -2.09; Al 2.99 1.40 0.50; Zr 1.06 -0.13 3.20; Zr 0.36 -1.18 -3.29; Al -1.45 1.79 2.75; O -0.09 2.95 2.19; Zr 0.47 3.86 -0.09; O -0.12 3.72 -1.98; O 3.35 0.75 -2.98; O 3.81 1.59 2.01; O 3.87 2.48 -0.56; O 1.15 0.23 -4.57; O 2.05 1.47 4.08; O 1.79 2.91 -3.95; Al 0.81 4.00 3.30; O 2.22 4.68 1.01", "rates": {"25 °C": {"free_energy_of_reaction_eV": 3.48}, "400 °C": {"free_energy_of_reaction_eV": 4.13}, "900 °C": {"free_energy_of_reaction_eV": 4.98}}}}, {"cell": 2, "atoms_M_and_X": [99, 27], "chosen_for": "being typical", "outcome": "By DFT, the molecule splits at another bond first, so only these products are given, as DFT relaxed them from the potential's. M and X stay bonded in the products.", "over_the_free_gas_and_the_bare_film_eV": {"products": {"r²SCAN+rVV10": 2.38, "r²SCAN": 2.84, "rev-vdW-DF2": 2.38, "PBE0-D3(BJ)": 2.07}}, "r²SCAN+rVV10": {"zero-point_energies_to_add_eV": {"products": 0.15}, "bare_film": {"M's_neighbours_Å": "O 2.09, O 2.14, O 2.16, O 2.16, O 2.17, O 2.18, O 2.33, O 2.68", "X's_neighbours_Å": "Al 1.77, Zr 2.05, Zr 2.17", "angles_at_X_from_M_degrees": [97, 112], "distances_Å": {"M–X": 2.17}, "Bader_charges": {"M": 2.66, "X": -1.43}, "gap_at_Γ_eV": {"r²SCAN+rVV10": 4.17, "PBE0-D3(BJ)": 6.1}}, "products": {"distances_Å": {"M–X": 2.34, "M–Y": 2.93, "Y–H": 2.57, "X–H": 1.04}, "Bader_charges": {"M": 2.66, "X": -1.44, "Y": -0.73, "H": 0.62}, "Y's_neighbours_Å": "Al 2.39, Zr 2.66, Al 2.84, Zr 2.93, Zr 3.19", "other_bonds_changed": {"made": {"Al–Br(Y)": 2, "Al–O": 5, "Zr–Br(Y)": 2}, "parted": {"Al–O": 3, "O–Zr": 3}}, "gap_at_Γ_eV": {"r²SCAN+rVV10": 3.99, "PBE0-D3(BJ)": 5.94}}, "atoms_about_M_in_the_products_Å": "Zr(M) 0.00 0.00 0.00; O 0.89 -1.74 -0.51; O -2.11 -0.05 -0.24; O 1.81 0.78 -0.82; O -0.58 -1.09 1.80; O -0.61 2.02 -0.65; O -0.33 0.17 -2.29; O(X) 1.57 0.30 1.71; Br(Y) -0.93 1.61 2.27; H(H) 1.56 1.03 2.45; Al 0.83 -1.06 2.94; Zr -2.80 -0.24 1.86; O 1.58 3.14 0.75; Zr 3.17 1.87 0.67; O 4.02 -0.03 0.10; O 2.49 -1.78 3.02; O 1.69 2.16 3.55; O 0.78 -0.17 4.45; Zr 4.14 -1.16 1.97; Al 1.70 3.71 2.56; O -0.01 4.27 2.23; O 4.13 0.98 2.29; O -3.47 0.90 3.41; Al 0.28 1.60 4.83; Al -1.17 3.72 3.36; Al 3.76 2.06 3.82", "rates": {"25 °C": {"free_energy_of_reaction_eV": 3.0}, "400 °C": {"free_energy_of_reaction_eV": 3.64}, "900 °C": {"free_energy_of_reaction_eV": 4.47}}}}, {"cell": 2, "atoms_M_and_X": [103, 89], "chosen_for": "being typical", "outcome": "The path has 2 saddles. M and X stay bonded in the products.", "over_the_free_gas_and_the_bare_film_eV": {"before the top": {"r²SCAN+rVV10": 4.03, "r²SCAN": 4.45, "rev-vdW-DF2": 4.13, "PBE0-D3(BJ)": 3.54}, "top": {"r²SCAN+rVV10": 4.27, "r²SCAN": 4.69, "rev-vdW-DF2": 4.36, "PBE0-D3(BJ)": 3.79}, "products": {"r²SCAN+rVV10": 3.4, "r²SCAN": 3.81, "rev-vdW-DF2": 3.65, "PBE0-D3(BJ)": 2.81}}, "barrier_eV": {"r²SCAN+rVV10": 0.25, "r²SCAN": 0.25, "rev-vdW-DF2": 0.23, "PBE0-D3(BJ)": 0.25}, "r²SCAN+rVV10": {"zero-point_energies_to_add_eV": {"before the top": 0.11, "top": 0.07, "products": 0.17}, "top's_imaginary_wavenumber_with_the_rest_of_the_film_held_per_cm": 609, "each_step's_start,_saddle_and_end_over_the_path's_start,_at_the_search's_settings,_eV": [[0.0, 0.24, -1.91], [-1.9, -0.41, -0.61]], "bare_film": {"M's_neighbours_Å": "O 2.05, O 2.10, O 2.11, O 2.19, O 2.19, O 2.28, O 2.51", "X's_neighbours_Å": "Al 1.84, Zr 2.10, Zr 2.18, Zr 2.19", "angles_at_X_from_M_degrees": [101, 105, 114], "distances_Å": {"M–X": 2.19}, "Bader_charges": {"M": 2.66, "X": -1.44}, "gap_at_Γ_eV": {"r²SCAN+rVV10": 4.17, "PBE0-D3(BJ)": 6.1}}, "before the top": {"distances_Å": {"M–X": 2.16, "M–Y": 2.87, "Y–H": 1.48, "X–H": 2.82}, "Bader_charges": {"M": 2.58, "X": -1.46, "Y": -0.13, "H": 0.01}, "Y's_neighbours_Å": "H 1.48, Al 2.51, Zr 2.87, Al 2.93, Al 2.96, Zr 3.11", "other_bonds_changed": {"made": {"Al–O": 2, "Al–Br(Y)": 1, "Zr–Br(Y)": 1}, "parted": {"Al–O": 1, "O–Zr(M)": 1}}, "gap_at_Γ_eV": {"r²SCAN+rVV10": 3.73, "PBE0-D3(BJ)": 5.62}}, "top": {"distances_Å": {"M–X": 2.16, "M–Y": 2.9, "Y–H": 1.49, "X–H": 2.41}, "Bader_charges": {"M": 2.58, "X": -1.46, "Y": -0.2, "H": 0.07}, "other_bonds_changed": {"made": {"Al–O": 2, "Al–Br(Y)": 2}, "parted": {"Al–O": 1, "O–Zr(M)": 1}}, "gap_at_Γ_eV": {"r²SCAN+rVV10": 3.71, "PBE0-D3(BJ)": 5.56}}, "products": {"distances_Å": {"M–X": 2.22, "M–Y": 2.7, "Y–H": 3.28, "X–H": 1.02}, "Bader_charges": {"M": 2.6, "X": -1.46, "Y": -0.71, "H": 0.62}, "Y's_neighbours_Å": "Al 2.45, Zr 2.70, Zr 2.85, Al 3.04", "other_bonds_changed": {"made": {"Al–O": 2, "Al–Br(Y)": 1, "Zr–Br(Y)": 1}, "parted": {"Al–O": 1, "O–Zr(M)": 1}}, "gap_at_Γ_eV": {"r²SCAN+rVV10": 3.64, "PBE0-D3(BJ)": 5.49}}, "atoms_about_M_at_the_top_Å": "Zr(M) 0.00 0.00 0.00; O -1.28 -1.34 0.54; O -1.34 1.51 -0.43; O 0.09 1.34 1.61; O 1.43 -0.79 1.37; O(X) 1.30 -1.42 -0.98; H(H) 1.09 0.84 -1.81; O -0.93 -0.78 -1.95; Br(Y) 0.99 2.28 -1.49; Zr 1.66 -2.74 0.81; Al 3.05 -1.07 -1.25; Zr 0.15 -2.68 -2.38; O 2.75 0.41 -2.26; O 3.10 2.10 0.26; O 0.57 -3.83 -0.63; O -0.04 1.33 -3.91; O 3.58 -2.37 -0.03; O 0.99 -1.53 -3.94; Zr 1.79 0.46 -4.08; Al 2.49 3.77 0.40; Al -0.42 3.08 -3.46; O 3.31 -2.17 -2.61; O 1.78 4.46 -1.10; Al 0.14 5.06 -0.94; O 1.13 3.94 -3.94", "rates": {"25 °C": {"log10_prefactor_per_s": 13.5, "log10_rate_once_there_per_s": 9.3, "log10_rate_at_1_bar_per_s": -68.9, "its_range_over_the_methods": [-76.0, -60.7], "free_energy_of_reaction_eV": 4.06}, "400 °C": {"log10_prefactor_per_s": 13.3, "log10_rate_once_there_per_s": 11.5, "log10_rate_at_1_bar_per_s": -28.1, "its_range_over_the_methods": [-31.2, -24.5], "free_energy_of_reaction_eV": 4.71}, "900 °C": {"log10_prefactor_per_s": 13.3, "log10_rate_once_there_per_s": 12.2, "log10_rate_at_1_bar_per_s": -14.1, "its_range_over_the_methods": [-15.9, -12.1], "free_energy_of_reaction_eV": 5.57}}}}, {"cell": 3, "atoms_M_and_X": [97, 57], "chosen_for": "a low top", "outcome": "By DFT, the molecule splits at another bond first, so only these products are given, as DFT relaxed them from the potential's. M and X stay bonded in the products.", "over_the_free_gas_and_the_bare_film_eV": {"products": {"r²SCAN+rVV10": 0.49, "r²SCAN": 0.94, "rev-vdW-DF2": 0.7, "PBE0-D3(BJ)": 0.15}}, "r²SCAN+rVV10": {"zero-point_energies_to_add_eV": {"products": 0.18}, "bare_film": {"M's_neighbours_Å": "O 2.06, O 2.09, O 2.12, O 2.15, O 2.17, O 2.31, O 2.38", "X's_neighbours_Å": "Al 1.74, Al 1.85, Zr 2.15", "angles_at_X_from_M_degrees": [103, 129], "distances_Å": {"M–X": 2.15}, "Bader_charges": {"M": 2.66, "X": -1.58}, "gap_at_Γ_eV": {"r²SCAN+rVV10": 3.92, "PBE0-D3(BJ)": 5.81}}, "products": {"distances_Å": {"M–X": 2.37, "M–Y": 3.08, "Y–H": 2.44, "X–H": 1.01}, "Bader_charges": {"M": 2.63, "X": -1.51, "Y": -0.75, "H": 0.65}, "Y's_neighbours_Å": "Al 2.55, Al 2.63, Zr 3.08, Zr 3.14, Zr 3.40", "other_bonds_changed": {"made": {"Al–Br(Y)": 2, "Zr–Br(Y)": 1}}, "gap_at_Γ_eV": {"r²SCAN+rVV10": 3.73, "PBE0-D3(BJ)": 5.49}}, "atoms_about_M_in_the_products_Å": "Zr(M) 0.00 0.00 0.00; O -0.02 -1.86 -0.83; O 1.98 -0.42 -0.42; O -0.30 -1.19 1.68; O -1.32 0.50 -1.65; O 0.81 1.93 -1.04; O(X) -0.99 1.61 1.42; O 1.49 1.06 1.57; H(H) -1.40 1.06 2.17; Br(Y) -3.00 -0.02 0.66; Al 0.43 2.46 2.21; Al -2.45 2.48 0.63; Al -0.40 -1.05 3.47; O 0.45 3.79 1.10; O -2.57 -2.73 1.45; O -1.82 3.64 -0.49; O 0.65 0.35 4.07; O -1.74 0.35 3.84; O -4.06 -1.99 -1.13; O -0.62 2.80 3.78; O -3.02 3.12 2.21; O -4.13 2.62 -0.06; Al -0.53 1.34 4.95; Al -5.28 -0.77 -0.43; O -4.57 0.53 2.93", "rates": {"25 °C": {"free_energy_of_reaction_eV": 1.14}, "400 °C": {"free_energy_of_reaction_eV": 1.78}, "900 °C": {"free_energy_of_reaction_eV": 2.61}}}}, {"cell": 3, "atoms_M_and_X": [97, 77], "chosen_for": "a low top and low products", "outcome": "Once put beside the bond, the molecule falls apart with no barrier. It was let go from a structure that the potential had relaxed with the molecule held together, which is no minimum, and which r²SCAN+rVV10 at 400 eV puts about 1.6 eV over the free gas. The products' lowest form is 0.34 eV under the path's own end. M and X stay bonded in the products.", "over_the_free_gas_and_the_bare_film_eV": {"products": {"r²SCAN+rVV10": -0.21, "r²SCAN": 0.22, "rev-vdW-DF2": 0.25, "PBE0-D3(BJ)": -0.66}}, "r²SCAN+rVV10": {"zero-point_energies_to_add_eV": {"products": 0.17}, "bare_film": {"M's_neighbours_Å": "O 2.06, O 2.09, O 2.12, O 2.15, O 2.17, O 2.31, O 2.38", "X's_neighbours_Å": "Al 1.92, Zr 2.17, Zr 2.17", "angles_at_X_from_M_degrees": [99, 138], "distances_Å": {"M–X": 2.17}, "Bader_charges": {"M": 2.66, "X": -1.44}, "gap_at_Γ_eV": {"r²SCAN+rVV10": 3.92, "PBE0-D3(BJ)": 5.81}}, "products": {"distances_Å": {"M–X": 2.32, "M–Y": 2.8, "Y–H": 2.97, "X–H": 0.98}, "Bader_charges": {"M": 2.63, "X": -1.41, "Y": -0.68, "H": 0.61}, "Y's_neighbours_Å": "Zr 2.80, Al 2.90, Zr 3.15, Zr 3.17, Zr 3.22", "other_bonds_changed": {"made": {"Al–O": 1, "O–Zr": 3, "Zr–Br(Y)": 3}, "parted": {"Al–O": 1, "O–Zr": 6}}, "gap_at_Γ_eV": {"r²SCAN+rVV10": 3.79, "PBE0-D3(BJ)": 5.67}}, "atoms_about_M_in_the_products_Å": "Zr(M) 0.00 0.00 0.00; O -0.08 -1.39 1.49; O 1.99 -0.45 -0.43; O -1.04 1.55 1.00; O 1.37 1.02 1.35; O(X) -1.37 0.65 -1.76; O 0.90 1.92 -1.19; O 0.46 -2.11 -1.17; Br(Y) -2.62 -0.96 0.25; H(H) -2.04 1.33 -1.57; O 0.93 -0.10 -3.05; Al -0.17 1.40 -3.00; Al -2.33 2.63 0.54; O -1.39 -1.71 -2.97; O -1.84 3.75 -0.69; O -0.62 3.10 -2.85; Zr -3.23 -0.99 -2.85; O -3.91 2.29 -0.17; O -1.46 0.93 -4.33; O -4.63 0.18 -1.85; O -4.40 -2.25 -1.56; O -3.58 2.40 -2.91; Al -5.40 -0.90 -0.58; Al -2.72 2.13 -4.36; O -5.32 -2.01 0.97", "rates": {"25 °C": {"free_energy_of_reaction_eV": 0.42}, "400 °C": {"free_energy_of_reaction_eV": 1.02}, "900 °C": {"free_energy_of_reaction_eV": 1.8}}}}, {"cell": 3, "atoms_M_and_X": [102, 74], "chosen_for": "a low top", "outcome": "Once put beside the bond, the molecule falls apart with no barrier. It was let go from a structure that the potential had relaxed with the molecule held together, which is no minimum, and which r²SCAN+rVV10 at 400 eV puts about 1.5 eV over the free gas. M and X stay bonded in the products.", "over_the_free_gas_and_the_bare_film_eV": {"products": {"r²SCAN+rVV10": 0.37, "r²SCAN": 0.83, "rev-vdW-DF2": 0.6, "PBE0-D3(BJ)": 0.03}}, "r²SCAN+rVV10": {"zero-point_energies_to_add_eV": {"products": 0.18}, "bare_film": {"M's_neighbours_Å": "O 2.03, O 2.09, O 2.09, O 2.15, O 2.17, O 2.17, O 2.50", "X's_neighbours_Å": "Al 1.78, Zr 2.03, Zr 2.30", "angles_at_X_from_M_degrees": [104, 129], "distances_Å": {"M–X": 2.03}, "Bader_charges": {"M": 2.66, "X": -1.46}, "gap_at_Γ_eV": {"r²SCAN+rVV10": 3.92, "PBE0-D3(BJ)": 5.81}}, "products": {"distances_Å": {"M–X": 2.22, "M–Y": 3.13, "Y–H": 2.54, "X–H": 1.02}, "Bader_charges": {"M": 2.65, "X": -1.46, "Y": -0.73, "H": 0.64}, "Y's_neighbours_Å": "Al 2.65, Al 2.66, Zr 3.08, Zr 3.13", "other_bonds_changed": {"made": {"Al–Br(Y)": 2, "Zr–Br(Y)": 1}}, "gap_at_Γ_eV": {"r²SCAN+rVV10": 3.73, "PBE0-D3(BJ)": 5.46}}, "atoms_about_M_in_the_products_Å": "Zr(M) 0.00 0.00 0.00; O 0.52 -1.50 1.33; O -0.95 -1.42 -1.16; O -1.39 -0.02 1.56; O -0.28 1.93 0.89; O(X) 1.16 0.41 -1.85; O -1.85 0.95 -0.76; O 2.07 1.07 0.46; H(H) 1.08 -0.43 -2.42; Al -2.13 1.88 0.77; Al 2.84 0.46 -1.05; Br(Y) 2.17 -2.09 -0.83; Al -0.08 -2.78 -2.07; O 1.31 3.11 -1.24; O 0.54 -1.59 -3.39; O -0.54 1.63 -3.52; Zr 1.42 2.28 -3.12; Al -0.25 -0.14 -4.15; O 3.29 1.74 -2.18; O 4.28 -0.37 -0.55; O 1.45 0.51 -4.50; O 1.11 -3.98 -2.84; O 2.57 -4.81 -0.27", "rates": {"25 °C": {"free_energy_of_reaction_eV": 1.03}, "400 °C": {"free_energy_of_reaction_eV": 1.67}, "900 °C": {"free_energy_of_reaction_eV": 2.52}}}}], "run_times": ["r²SCAN+rVV10 relaxation of the film alone, in VASP, 3 runs (110 atoms): 172 to 228 s each on 16 vCPUs (AMD EPYC, Intel Xeon).", "a search for the reaction's paths with the learned potential PET-MAD and D3(BJ), 3 runs (112 atoms): 4,439 to 6,708 s each on 8 vCPUs (Intel Xeon).", "r²SCAN+rVV10 search for the saddle and its two sides, in VASP, with the learned potential PET-MAD choosing the steps, 6 runs (112 atoms): 551 to 12,110 s each on 16 vCPUs (AMD EPYC, Intel Xeon).", "r²SCAN+rVV10 relaxation of the products, in VASP, with the learned potential PET-MAD choosing the steps, 6 runs (112 atoms): 193 to 960 s each on 16 vCPUs (AMD EPYC).", "single points in r²SCAN+rVV10, then rev-vdW-DF2, then r²SCAN, then PBE0-D3(BJ), in VASP, 12 runs (2 to 112 atoms): 338 to 5,694 s each on 16 vCPUs (AMD EPYC, Intel Xeon).", "r²SCAN+rVV10 vibrations of the reacting atoms, by finite differences, in VASP, 14 runs (110 to 112 atoms): 677 to 1,870 s each on 16 vCPUs (AMD EPYC, Intel Xeon).", "r²SCAN+rVV10 single points with no spin, opposed spins and as a triplet, in VASP, 7 runs (112 atoms): 547 to 891 s each on 16 vCPUs (AMD EPYC, Intel Xeon).", "r²SCAN+rVV10 relaxation of the film once the gas is taken out, in VASP, with the learned potential PET-MAD choosing the steps, 6 runs (110 atoms): 322 to 673 s each on 16 vCPUs (AMD EPYC, Intel Xeon).", "r²SCAN+rVV10 relaxation and vibrations of the free gas, in VASP (2 atoms): 370 s on 16 vCPUs (AMD EPYC)."]}